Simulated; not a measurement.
{"material": "rutile TiO₂ with 1 Al for Ti and 1 F for O in 8 formula units, in the lowest arrangement found, as a (110) film clamped to the lattice of IrO₂", "wanted": "its permittivity, soft modes and gap, as a capacitor's dielectric", "series": ["rutile TiO₂ with 1 Al for Ti in 8 formula units, made neutral, in the lowest arrangement found, as a (110) film clamped to the lattice of IrO₂: what makes it neutral changes", "rutile TiO₂ with 1 Al for Ti and 1 F for O in 8 formula units, in the lowest arrangement found, as a (110) film clamped to the lattice of an electrode: the electrode changes", "rutile TiO₂ with 1 Al for Ti and 1 F for O in 8 formula units, in the lowest arrangement found, as a (hkl) film clamped to the lattice of IrO₂: the film's plane changes"], "method": "Plane-wave PAW DFT in VASP 6.6.1 (a patched build, r10), at 0 K and without spin, in a neutral periodic cell, Ti₇AlO₁₅F. It has a cutoff of 600 eV, mostly the GW potentials, a correction for Pulay stress, and 16 k-points, moved a quarter of a step off Γ. The learned potential PET-MAD relaxed all 5 distinct arrangements of the added and missing atoms, and the film keeps the stress-free cell's. It then searched for distortions from 33 shaken starts, and PBEsol relaxed its lowest minimum. The arrangements had two searches, of which the second and longer favoured symmetric ones, and replaced the first only if PBEsol put it 3 meV per formula unit lower. Each functional relaxed the atoms and the lattice itself, and went on downhill wherever a vibration at Γ was unstable, alone or with a strain, whose stiffness was taken from the learned potential. So only distortions with this cell's period were tried. The film is a bulk cell with no surfaces, which can stretch and shear out of its plane. Its strain is counted from the stress-free cell's lattice in the same functional, with the shear that its dopants' order gives it, and is positive in tension. The electrode gives only its lattice, which is relaxed in that functional without spin. The misfit is between the two crystals' lattices, each averaged to its ideal phase's symmetry. Force constants are by central differences: along all 69 directions in PBEsol, and along the soft and polar ones (12 in r²SCAN+rVV10 and 12 in the LDA) in the others, with PBEsol's between the rest. Optical permittivities and Born charges are by perturbation theory, which VASP doesn't have for meta-GGAs. So each permittivity that is labelled r²SCAN+rVV10 has that functional's structure and forces, but PBEsol's optical part and Born charges on that structure. For fields of 1 MV/cm, the atoms are relaxed at fixed strain under the field's forces on their zero-field Born charges, with the symmetry that the field leaves. Gaps are on a finer mesh through Γ. A hybrid's is for the r²SCAN+rVV10 structure, as PBEsol's gap there plus the hybrid's change from it on a coarse mesh. The dielectric-dependent hybrid is PBE0 with its share of exact exchange set to 1 over PBEsol's mean optical permittivity there.", "definitions": "Permittivities are relative and at fixed strain, for one domain with classical ions at 0 K, and have no part from moving walls, hopping defects or carriers. a, b and c are the conventional axes of the ideal rutile structure, as this cell deforms them. Where it shears them, values along a, b and c are along the three perpendicular directions that lie nearest to them. A mean is a third of the trace. A numerical range is for every force constant being 0.1 eV/Å² stiffer or softer, and a permittivity is given as over a value where a direction that carries a dipole is too flat to resolve. The permittivity between two fields is the change in electric displacement over the change in field, each applied to the relaxed cell. An axis's soft mode is the lowest transverse vibration that gives at least a tenth of the ions' permittivity along it, or else the one that gives most. Where several give about a tenth, a slight change in the forces can change which that is. Even with no strain, a film's plane can split equal vibrations, and so their share. A negative frequency is an imaginary one. A polar distortion is one that allows a polarisation which the ions on their ideal sites wouldn't, and may be only a dopant's off-centring. Shifts are from the nearest ideal sites, less the anions' mean shift. Their polarisation has no part from the electrons, and includes that of the atoms that move around a dopant or vacancy, which isn't ferroelectricity. Space groups hold within 0.012 Å, and coordinations are Hoppe's effective ones. A cell's framework is the bonds of the cations on Ti's sites, up to 1.3 times each one's mean length. The cell counts as its phase while it keeps most of the ideal framework's bonds, gains few others, and keeps roughly its shape, so it may be tilted, distorted, or rebuilt around a dopant.", "known_errors": ["Against measurements, where the first method is judged by marks that were set beforehand. In these checks alone, a cell with any polar distortion counts as having a 1/ε of 0, since none of the measured crystals is ferroelectric.", "1/ε of rutile, anatase, SnO₂ and GeO₂ at room temperature, in r²SCAN+rVV10, PBEsol and the LDA: 7 values are off by a mean 27%, 31% and 21%, or with signs −23%, −31% and −19% (mark 20%). That misses.", "1/ε of rutile, titanates and BaZrO₃ under 50 K, in r²SCAN+rVV10, PBEsol and the LDA: 6 values are off by a mean 32%, 49% and 31%, or with signs −27%, −49% and −2.7% (mark 20%). That misses.", "1/ε between undoped oxides or their axes, in r²SCAN+rVV10, PBEsol and the LDA: 20 changes are off by 23%, 24% and 26% of their mean size (mark 50%); the sign is right in 20, 20 and 20 of 20 (mark 80%). That passes. Scored again afterwards, with each polar cell's own permittivity: 20 changes are off by 24%, 26% and 26% of their mean size; the sign is right in 20, 19 and 20 of 20.", "1/ε with doping or alloying, in rutile, perovskites and MgO, where Al in rutile has only a sign, in r²SCAN+rVV10, PBEsol and the LDA: 7 changes are off by 132%, 122% and 136% of their mean size (mark 50%); the sign is right in 8, 5 and 7 of 10 (mark 80%). That misses. Scored again afterwards, with each polar cell's own permittivity: 7 changes are off by 62%, 72% and 63% of their mean size; the sign is right in 8, 6 and 7 of 10.", "Anatase's soft mode under strain, with no measurement on strained rutile, in r²SCAN+rVV10, PBEsol and the LDA: 3 changes are off by 113%, 121% and 62% of their mean size (mark 50%); the sign is right in 3, 3 and 3 of 3 (mark 100%). That misses.", "SrTiO₃'s permittivity between ±1 MV/cm at room temperature, from a fit that is probably extrapolated, and which of two directions in rutile a field lowers more, in r²SCAN+rVV10, PBEsol and the LDA: 1 value is off by 39%, 54% and 17%, or with signs 39%, 54% and 17% (mark 30%); the sign is right in 1, 1 and 1 of 1 (mark 100%). That misses.", "Undoped oxides' soft modes at room temperature, in r²SCAN+rVV10, PBEsol and the LDA: 11 values are off by a mean 17%, 27% and 15%, or with signs −14%, −27% and −9% (mark 15%). That misses.", "Lattice constants from rutile to RuO₂, IrO₂ and SnO₂, in r²SCAN+rVV10, PBEsol and the LDA: 6 changes are off by 10%, 17% and 16% of their mean size (mark 20%); the sign is right in 6, 6 and 6 of 6 (mark 100%). That passes.", "Undoped oxides' lattice constants at room temperature, in r²SCAN+rVV10, PBEsol and the LDA: 12 values are off by a mean 0.2%, 0.3% and 1.2%, or with signs −0.2%, −0.3% and −1.2% (mark 0.5%). That passes.", "Undoped oxides' optical permittivity, which for the first method is PBEsol's on its structure, in r²SCAN+rVV10, PBEsol and the LDA: 7 values are off by a mean 15%, 16% and 15%, or with signs 15%, 16% and 15% (mark 10%). That misses.", "Undoped oxides' gaps, mostly optical ones, in HSE06, the dielectric-dependent hybrid, r²SCAN+rVV10, PBEsol and the LDA: 18 values are off by a mean 8%, 6%, 29%, 42% and 40%, or with signs −2.6%, 3.0%, −29%, −42% and −40% (mark 10%); 11 changes are off by 38%, 20%, 38%, 48% and 43% of their mean size (mark 50%); the sign is right in 10, 11, 10, 9 and 10 of 11 (mark 80%). That passes.", "Undoped rutile TiO₂ is much too soft here. Its permittivity in r²SCAN+rVV10 is about 270 along a and 440 along c, against a measured 90 and 167 at room temperature, and 115 and 251 at 4 K (Samara and Peercy). So it probably turns polar too readily with strain or dopants. In PBEsol even the stress-free crystal distorts, by its vibration at (½, ½, ¼), which the real one doesn't.", "A ferroelectric cell's permittivity is that of one frozen domain. So a dopant or strain that makes it more polar can lower it here, and yet raise it at room temperature, by bringing the Curie point nearer. No such permittivity has a check against measurements.", "A finer k-mesh moved a soft mode's force constant by up to 0.1 eV/Å² in rutile, anatase and SrTiO₃, which is about 3% of a permittivity of 100, and 30% of one of 1,000. Equivalent axes can differ by as much. Four cases were repeated whole on finer meshes, which moved their gaps by under 1%.", "In the first 63 repeats in Quantum ESPRESSO, with other potentials, PBEsol's 1/ε differed by a median 3%. Soft crystals differed more: KTaO₃'s permittivity was about 330 here and 2,500 there, and BaO's 109 and 75.", "A doped cell is one arrangement, and not an average over them. So the arrangement, and the cell's shape, can decide the sign of a change, and of a trend with the share.", "The learned potential slightly favours polar forms. Of the first 135 cells that were searched again from another seed, two ended lower, by 1 and 4 meV per formula unit. "], "doubts": ["Some of these results are doubtful; see the notes after them."], "static_permittivity_normal_to_the_film": {"r²SCAN+rVV10": 94.3, "PBEsol": 92.7, "LDA": 83.8}, "static_permittivity_along_a_b_c": {"r²SCAN+rVV10": [77.6, 77.6, 50.3], "PBEsol": [74.8, 74.8, 44.3], "LDA": [73.1, 73.1, 48.7]}, "mean_static_permittivity": {"r²SCAN+rVV10": 68.5, "PBEsol": 64.6, "LDA": 64.9}, "principal_static_permittivities": {"r²SCAN+rVV10": [49.4, 61.0, 95.2], "PBEsol": [44.0, 56.9, 93.0], "LDA": [48.4, 62.3, 84.1]}, "optical_permittivity_along_a_b_c": {"PBEsol on the r²SCAN+rVV10 structure": [6.51, 6.51, 6.76], "PBEsol": [6.42, 6.42, 6.63], "LDA": [6.54, 6.54, 6.79]}, "normal to the film": {"static_permittivity's_numerical_range": {"r²SCAN+rVV10": [88.3, 102], "PBEsol": [85.9, 102], "LDA": [79.0, 89.9]}, "permittivity_between_fields_of_±1_MV_per_cm": {"r²SCAN+rVV10": 91.6, "PBEsol": 89.5, "LDA": 81.8}, "polarisation_gained_in_each_field_uC_per_cm2": {"r²SCAN+rVV10": [8.28, 7.76], "PBEsol": [8.0, 7.68], "LDA": [7.26, 7.05]}, "energy_stored_in_each_field_J_per_cm3": {"r²SCAN+rVV10": [4.08, 3.76], "PBEsol": [3.92, 3.73], "LDA": [3.59, 3.46]}}, "soft_mode_along_a_b_c_per_cm": {"r²SCAN+rVV10": [69, 69, 183], "PBEsol": [63, 63, 239], "LDA": [68, 68, 183]}, "its_share_of_the_ions'_permittivity": {"r²SCAN+rVV10": [0.16, 0.16, 0.23], "PBEsol": [0.15, 0.15, 0.33], "LDA": [0.1, 0.1, 0.16]}, "the_cell's_lowest_and_highest_optical_vibration_per_cm": {"PBEsol": [63, 844]}, "gap_eV": {"r²SCAN+rVV10": 2.56, "PBEsol": 2.21, "LDA": 2.18, "HSE06": 3.77, "dielectric-dependent hybrid": 3.58}, "dielectric-dependent_hybrid's_share_of_exact_exchange": 0.152, "space_group": {"r²SCAN+rVV10": "Cm, whose arrangement is itself polar", "PBEsol": "Cm, whose arrangement is itself polar", "LDA": "Cm, whose arrangement is itself polar"}, "a_b_c_A": {"r²SCAN+rVV10": [4.472, 4.472, 3.161], "PBEsol": [4.475, 4.475, 3.154], "LDA": [4.437, 4.437, 3.14]}, "angles_deg": {"r²SCAN+rVV10": [89.8, 89.8, 89.2], "PBEsol": [89.7, 89.7, 89.0], "LDA": [89.7, 89.7, 89.3]}, "volume_per_formula_unit_A3": {"r²SCAN+rVV10": 31.6, "PBEsol": 31.58, "LDA": 30.9}, "mean_polar_shift_of_Ti_along_a_b_c_A": {"r²SCAN+rVV10": [-0.003, -0.003, -0.202], "PBEsol": [-0.004, -0.004, -0.218], "LDA": [-0.005, -0.005, -0.201]}, "polarisation_of_the_ions'_shifts_by_formal_charges_uC_per_cm2": {"r²SCAN+rVV10": 35.2, "PBEsol": 38.3, "LDA": 35.8}, "as_a_film": {"normal_along_a_b_c": [0.71, 0.71, 0.0], "electrode's_a_c_A": {"r²SCAN+rVV10": [4.474, 3.161], "PBEsol": [4.472, 3.154], "LDA": [4.44, 3.14]}, "strain_of_a_c_that_sets_the_plane_percent": {"r²SCAN+rVV10": [-2.12, 7.39], "PBEsol": [-2.4, 7.49], "LDA": [-2.15, 7.73]}, "mean_stress_in_the_plane_GPa": {"r²SCAN+rVV10": 8.5, "PBEsol": 6.7, "LDA": 9.0}, "energy_over_the_stress-free_cell_meV_per_formula_unit": {"r²SCAN+rVV10": 150.1, "PBEsol": 138.2, "LDA": 159.1}}, "what_explains_them_in_r²SCAN+rVV10": {"by_element": {"Al": {"mean_bond_A": 1.922, "shortest_bond_A": 1.876, "coordination": 5.9, "largest_shift_A": 0.03, "mean_PBEsol_born_charge_along_a_b_c_e": [3.67, 3.67, 3.77]}, "Ti": {"mean_bond_A": 1.93, "shortest_bond_A": 1.799, "coordination": 5.1, "largest_shift_A": 0.28, "mean_PBEsol_born_charge_along_a_b_c_e": [5.91, 5.91, 6.09]}, "O": {"largest_shift_A": 0.06, "mean_PBEsol_born_charge_along_a_b_c_e": [-2.89, -2.89, -2.99]}, "F": {"largest_shift_A": 0.15, "mean_PBEsol_born_charge_along_a_b_c_e": [-1.64, -1.64, -1.56]}}, "framework's_bonds": {"ideal": 48, "lost": 0, "new": 0}, "valence_edge": {"over_the_mean_potential_at_the_oxygen_cores_eV": 122.67, "elements'_shares": {"O": 0.99}}, "conduction_edge": {"over_the_mean_potential_at_the_oxygen_cores_eV": 125.22, "elements'_shares": {"Ti": 0.94, "O": 0.05}}}, "changes": {"from": "rutile TiO₂ with 1 Al for Ti and 1 F for O in 8 formula units, in the lowest arrangement found, as a (110) film at 0% biaxial strain", "1000 over the static permittivity normal to the film": {"r²SCAN+rVV10": -1.4, "PBEsol": -0.7, "LDA": 2.1, "methods_agree_on_the_sign": "no"}, "1000 over the mean static permittivity": {"r²SCAN+rVV10": 3.5, "PBEsol": 6.6, "LDA": 4.9, "methods_agree_on_the_sign": "yes"}, "the permittivity between fields of ±1 MV/cm normal to the film": {"r²SCAN+rVV10": -38.4, "PBEsol": -58.5, "LDA": -30.2, "methods_agree_on_the_sign": "yes"}, "the gap, in eV": {"r²SCAN+rVV10": 0.13, "PBEsol": 0.14, "LDA": 0.14, "HSE06": 0.12, "dielectric-dependent hybrid": 0.13, "methods_agree_on_the_sign": "yes"}}, "r²SCAN+rVV10_structure": {"cell_A": [[4.503, 4.503, 0.026], [4.44, -4.44, 0.0], [-4.474, -0.034, -6.335]], "fractional_positions": {"Al": "0.3669 0.8715 0.7430", "Ti": "0.1316 0.6364 0.2729; 0.8902 0.3886 0.7772; 0.2556 0.2653 0.5305; 0.6244 0.1406 0.2811; 0.0365 0.0067 0.0133; 0.7559 0.7591 0.5182; 0.5080 0.5071 0.0142", "O": "0.3705 0.1705 0.7436; 0.3705 0.5731 0.7436; 0.0543 0.7499 0.4997; 0.4435 0.7494 0.4987; 0.1167 0.3154 0.2350; 0.1167 0.9196 0.2350; 0.1942 0.4967 0.9933; 0.8730 0.0674 0.7421; 0.8730 0.6748 0.7421; 0.5458 0.2474 0.4948; 0.9394 0.2461 0.4923; 0.6219 0.4220 0.2402; 0.3074 0.9944 0.9889; 0.6219 0.8182 0.2402; 0.7991 0.4963 0.9926", "F": "0.6830 0.9836 0.9672"}}, "notes_on_the_results": {"doubts": ["In r²SCAN+rVV10, PBEsol and the LDA the cell is polar, so its permittivity may be a frozen ferroelectric's, and far from that at room temperature."]}, "run_times": ["a search with the learned potential PET-MAD, 3 runs (12 to 24 atoms): 35 to 164 s each on 16 vCPUs (AMD EPYC).", "a search with the learned potential PET-MAD (24 atoms): 161 s on 32 vCPUs (AMD EPYC).", "PBEsol relaxation in VASP, 8 runs (12 to 24 atoms): 234 to 398 s each on 16 vCPUs (AMD EPYC, Intel Xeon).", "PBEsol forces on displaced atoms in VASP, 16 runs (24 atoms): 623 to 1,234 s each on 16 vCPUs (AMD EPYC, Intel Xeon).", "r²SCAN+rVV10 relaxation in VASP, 3 runs (12 to 24 atoms): 990 to 1,019 s each on 16 vCPUs (AMD EPYC, Intel Xeon).", "PBEsol permittivity and Born charges by perturbation theory in VASP, 3 runs (24 atoms): 764 to 1,040 s each on 16 vCPUs (AMD EPYC).", "r²SCAN+rVV10 forces on displaced atoms in VASP, 9 runs (24 atoms): 634 to 1,068 s each on 16 vCPUs (AMD EPYC, Intel Xeon).", "r²SCAN+rVV10 relaxation under constant forces in VASP, 2 runs (24 atoms): 1,302 to 1,350 s each on 16 vCPUs (AMD EPYC, Intel Xeon).", "r²SCAN+rVV10 levels on a fine mesh in VASP (24 atoms): 549 s on 16 vCPUs (AMD EPYC).", "PBEsol relaxation under constant forces in VASP, 2 runs (24 atoms): 318 to 473 s each on 16 vCPUs (AMD EPYC, Intel Xeon).", "PBEsol levels on a fine mesh in VASP, 3 runs (24 atoms): 222 to 390 s each on 16 vCPUs (AMD EPYC).", "LDA relaxation in VASP, 3 runs (12 to 24 atoms): 276 to 499 s each on 16 vCPUs (AMD EPYC).", "LDA forces on displaced atoms in VASP, 6 runs (24 atoms): 154 to 587 s each on 16 vCPUs (AMD EPYC, Intel Xeon).", "LDA permittivity and Born charges by perturbation theory in VASP (24 atoms): 931 s on 16 vCPUs (AMD EPYC).", "LDA relaxation under constant forces in VASP, 2 runs (24 atoms): 234 to 285 s each on 16 vCPUs (AMD EPYC, Intel Xeon).", "LDA levels on a fine mesh in VASP (24 atoms): 256 s on 16 vCPUs (AMD EPYC).", "HSE06 single point in VASP, 2 runs (24 atoms): 399 to 604 s each on 32 vCPUs (AMD EPYC, Intel Xeon).", "dielectric-dependent hybrid single point in VASP (24 atoms): 486 s on 32 vCPUs (Intel Xeon)."]}